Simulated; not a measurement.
{"formula": "TaVGeC", "space_group": "P-6m2", "property": "orbital make-up of the electronic states", "method": {"name": "r²SCAN, with Löwdin's projections of the states", "program": "our DFT code", "known_error": "In our tests on 61 crystals, our DFT code and VASP agreed within 0.05 eV on a centre and 1 point on a share nine times in ten, but another choice of orbitals often changes a share by 10 to 60% of itself, and typically moves a centre by 0.1 eV, or by 0.3 for an early metal's d and 0.7 for a metal's p."}, "notes": ["Our DFT code projects the states on free atoms' orbitals, made orthogonal by Löwdin's method, and our own script averages over energy, so counts and shares are approximate.", "A shell's centre is the mean energy of the middle 80% of its filled states, over all its element's atoms, and its marks are the means around their 10% and 90% points. Its count includes its share of the bonds, so a formally empty shell has one too.", "Energies are from the Fermi level, and states are counted down to −17 eV. A shell may have gaps between its marks, so its centre is a mean and needn't be a level. Weight in a distant band can pull a mark far out, and the centre too.", "Densities of states are of both spins, and are converged to about 5%, except beside narrow peaks and in dips. Those at the Fermi level are averaged over about 0.1 eV, so beside a steep edge they take in its tail.", "The rest of the states lies in shells that aren't named, such as most elements' outer s, or in no orbital, as between the atoms. Most metals' empty p shells aren't projected on, so their neighbours' counts and shares take in part of that weight.", "These states are calculated without spin–orbit coupling, which would split Ta 5d."], "structure": {"cell": {"a": 3.137, "c": 12.2}, "sites": [["Ta", "2g", 0, 0, 0.3338], ["V", "2h", "1/3", "2/3", 0.1528], ["Ge", "1a", 0, 0, 0], ["Ge", "1d", "1/3", "2/3", 0.5], ["C", "2i", "2/3", "1/3", 0.235]], "relaxed_in": "r²SCAN", "starting_structure": "a calculated one from the Open Quantum Materials Database"}, "values": {"filled_shells": {"Ta 5d": {"electrons_per_atom": 4.0, "centre_eV": -3.91, "lower_mark_eV": null, "upper_mark_eV": -0.9}, "V 3d": {"electrons_per_atom": 3.9, "centre_eV": -2.69, "lower_mark_eV": -6.6, "upper_mark_eV": -0.5}, "Ge 4s": {"electrons_per_atom": 1.4, "centre_eV": -9.21, "lower_mark_eV": -11.3, "upper_mark_eV": -5.1}, "Ge 4p": {"electrons_per_atom": 2.8, "centre_eV": -3.69, "lower_mark_eV": -7.9, "upper_mark_eV": -1.3}, "C 2p": {"electrons_per_atom": 3.3, "centre_eV": -4.93, "lower_mark_eV": -6.6, "upper_mark_eV": -3.3}}, "states_at_the_fermi_level_per_eV_per_atom": 0.39, "mean_states_per_eV_per_atom_in_ranges_from_the_fermi_level": {"−1.5 to 0 eV": 0.41, "−0.3 to 0 eV": 0.33, "0 to 0.3 eV": 0.49, "0 to 1.5 eV": 0.68}, "shares_at_the_fermi_level_percent": {"V 3d": 51, "Ta 5d": 27, "Ge 4p": 12, "C 2p": 5, "Ge 4s": 2, "the rest": 2}, "states_at_the_fermi_level_per_eV_per_atom_of_its_element": {"Ta 5d": 0.42, "V 3d": 0.8, "Ge 4s": 0.031, "Ge 4p": 0.19, "C 2p": 0.081}}, "ground_state": {"method": "r²SCAN", "program": "our DFT code", "energy_above_hull_meV_per_atom": 30, "magnetic_order": "none"}, "notes_on_the_results": {"notes": ["Part of Ta 5d lies far down, among the s bands, which pull its lower mark down to −9.3 eV, so that isn't given as a value.", "Within 1.5 eV of the Fermi level the density of states, per eV and atom and averaged over about 0.1 eV, is highest (1.02) at +1.25 eV. Within 1.5 eV of the Fermi level it is lowest (0.27) at −1.45 eV."]}, "run_times": {"this_property": ["Our DFT code, r²SCAN single point with density of states (8 atoms, 507 k-points, 3,456-point k-mesh for the density of states): 47 s on 4 vCPUs (AMD EPYC)."]}}